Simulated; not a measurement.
{"formula": "BaPt2SbAs", "space_group": "P2_1/m", "property": "orbital make-up of the electronic states", "method": {"name": "r²SCAN, with Löwdin's projections of the states", "program": "our DFT code", "known_error": "In our tests on 61 crystals, our DFT code and VASP agreed within 0.05 eV on a centre and 1 point on a share nine times in ten, but another choice of orbitals often changes a share by 10 to 60% of itself, and typically moves a centre by 0.1 eV, or by 0.3 for an early metal's d and 0.7 for a metal's p."}, "notes": ["Our DFT code projects the states on free atoms' orbitals, made orthogonal by Löwdin's method, and our own script averages over energy, so counts and shares are approximate.", "A shell's centre is the mean energy of the middle 80% of its filled states, over all its element's atoms, and its marks are the means around their 10% and 90% points. Its count includes its share of the bonds, so a formally empty shell has one too.", "Energies are from the Fermi level, and states are counted down to −12 eV, or −17 for Ba 5p, Sb 5s, Sb 5p, As 4s and As 4p. A shell may have gaps between its marks, so its centre is a mean and needn't be a level. Weight in a distant band can pull a mark far out, and the centre too.", "Densities of states are of both spins, and are converged to about 5%, except beside narrow peaks and in dips. Those at the Fermi level are averaged over about 0.1 eV, so beside a steep edge they take in its tail.", "The rest of the states lies in shells that aren't named, such as most elements' outer s, or in no orbital, as between the atoms. Most metals' empty p shells aren't projected on, so their neighbours' counts and shares take in part of that weight.", "The empty d shell of Ba is projected on for the shares, and not for the counts.", "The d shell of Ba is wide enough to take in part of the neighbours' states, so its weight at the Fermi level can be too high.", "These states are calculated without spin–orbit coupling, which would split Ba 5p, Pt 5d and Sb 5p."], "structure": {"cell": {"a": 4.73, "b": 4.665, "c": 10.316, "beta": 91.62}, "sites": [["Ba", "2e", 0.2423, 0.25, 0.2621], ["Pt", "2e", 0.254, 0.25, 0.6004], ["Pt", "2e", 0.8027, 0.25, 0.0025], ["Sb", "2e", 0.2874, 0.25, 0.8726], ["As", "2e", 0.7504, 0.25, 0.5002]], "relaxed_in": "r²SCAN", "starting_structure": "a calculated one from the Open Quantum Materials Database"}, "values": {"filled_shells": {"Ba 5p": {"electrons_per_atom": 6.0, "centre_eV": -13.35, "lower_mark_eV": -13.7, "upper_mark_eV": -11.8}, "Pt 5d": {"electrons_per_atom": 9.1, "centre_eV": -3.46, "lower_mark_eV": -5.3, "upper_mark_eV": -1.6}, "Sb 5s": {"electrons_per_atom": 1.7, "centre_eV": -9.9, "lower_mark_eV": -11.2, "upper_mark_eV": -3.8}, "Sb 5p": {"electrons_per_atom": 3.7, "centre_eV": -3.66, "lower_mark_eV": -6.0, "upper_mark_eV": -0.6}, "As 4s": {"electrons_per_atom": 1.8, "centre_eV": -11.27, "lower_mark_eV": -13.4, "upper_mark_eV": -4.8}, "As 4p": {"electrons_per_atom": 3.7, "centre_eV": -3.78, "lower_mark_eV": -6.8, "upper_mark_eV": -0.9}}, "states_at_the_fermi_level_per_eV_per_atom": 0.49, "mean_states_per_eV_per_atom_in_ranges_from_the_fermi_level": {"−1.5 to 0 eV": 0.53, "−0.3 to 0 eV": 0.47, "0 to 0.3 eV": 0.53, "0 to 1.5 eV": 0.36}, "shares_at_the_fermi_level_percent": {"Pt 5d": 31, "Sb 5p": 24, "Ba 5d": 16, "As 4p": 16, "As 4s": 3, "Sb 5s": 1, "the rest": 8}, "states_at_the_fermi_level_per_eV_per_atom_of_its_element": {"Ba 5d": 0.4, "Pt 5d": 0.39, "Sb 5s": 0.036, "Sb 5p": 0.58, "As 4s": 0.068, "As 4p": 0.39}}, "ground_state": {"method": "r²SCAN", "program": "our DFT code", "energy_above_hull_meV_per_atom": 0, "magnetic_order": "none"}, "notes_on_the_results": {"notes": ["Within 1.5 eV of the Fermi level the density of states, per eV and atom and averaged over about 0.1 eV, is highest (0.72) at −1.40 eV. Within 1.5 eV of the Fermi level it is lowest (0.26) at +0.85 eV."]}, "run_times": {"this_property": ["Our DFT code, r²SCAN single point with density of states, 2 runs (10 atoms, 256 k-points, 1,372-point k-mesh for the density of states): 53 to 55 s each on 16 vCPUs (AMD EPYC).", "Of these, the runs added for the analysis of the shells (methods run: r²SCAN) used 15 vCPU-minutes.", "Of these, the runs added for the analysis of the Fermi level (methods run: r²SCAN) used 14 vCPU-minutes.", "A calculation may also rest on runs that weren't added for it."]}}